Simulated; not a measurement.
{"formula": "Mn2ZrNbO8", "space_group": "Cmmm", "property": "magnetic ordering temperature, exchange couplings and magnons", "method": {"name": "r²SCAN linear response, with a classical Monte Carlo", "program": "The DFT code and UppASD 6.0.2"}, "notes": ["These values belong to the calculated collinear order, which may well not be the real one, and another order would have others.", "The spins are turned slightly, with all the electrons free to relax, and the energy is mapped on E = −Σ J e·e over pairs of unit vectors, so a positive J favours parallel spins.", "The response leaves out the U with which the crystal was relaxed.", "The model leaves out anisotropy, which can hold a collinear order against a small gain.", "The Curie–Weiss temperature is much rougher than an ordering temperature, and can have the wrong sign where couplings compete.", "A coupling's neighbours are the number of such pairs that an atom of its first site has, on average.", "The remaining notes are on the crystal's structure and ground state.", "r²SCAN+U can choose the wrong magnetic order, or give one to a crystal that really has none."], "caution": "Some of these results are doubtful; see the notes after them.", "structure": {"cell": {"a": 6.557, "b": 6.653, "c": 6.107}, "sites": [["Mn", "4k", 0, 0, 0.2511], ["Zr", "2b", 0.5, 0, 0], ["Nb", "2c", 0.5, 0, 0.5], ["O", "4g", 0.1815, 0, 0], ["O", "4h", 0.1901, 0, 0.5], ["O", "8n", 0, 0.3016, 0.2616]], "relaxed_in": "r²SCAN+U (U = 1.7 eV on Mn)", "starting_structure": "a calculated one from the Alexandria database"}, "values": {"neel_temperature_K": null, "mean_field_temperature_K": null, "curie_weiss_temperature_K": -150, "model_keeps_the_order": false, "magnon_bandwidth_meV": null, "mean_spins_with_what_they_induce_μB": {"Mn": 3.4}, "chief_couplings": [{"pair": "Mn–Mn", "distance_Å": 3.04, "neighbours": 1, "spins": "opposed", "J_meV": -19.6}, {"pair": "Mn–Mn", "distance_Å": 3.07, "neighbours": 1, "spins": "opposed", "J_meV": -25.4}, {"pair": "Mn–Mn", "distance_Å": 5.58, "neighbours": 8, "spins": "opposed", "J_meV": -0.14}, {"pair": "Mn–Mn", "distance_Å": 6.11, "neighbours": 2, "spins": "parallel", "J_meV": -1.2}, {"pair": "Mn–Mn", "distance_Å": 6.56, "neighbours": 2, "spins": "parallel", "J_meV": -1.2}, {"pair": "Mn–Mn", "distance_Å": 6.65, "neighbours": 2, "spins": "parallel", "J_meV": 4.8}, {"pair": "Mn–Mn", "distance_Å": 7.32, "neighbours": 2, "spins": "opposed", "J_meV": -1.3}, {"pair": "Mn–Mn", "distance_Å": 7.32, "neighbours": 2, "spins": "opposed", "J_meV": -0.1}]}, "ground_state": {"method": "r²SCAN+U", "program": "dft", "energy_above_hull_meV_per_atom": 86, "magnetic_order": "antiferromagnetic"}, "repeats": [{"of": "the spins' linear response", "report": ["It gave no result. No other code that we have gives this response for a metal."]}], "notes_on_the_results": {"notes": ["An oxide or a halide without a gap is often a false metal, whose couplings can be far from the real crystal's.", "In this calculation it is a metal.", "All of one atom's couplings add up to: Mn +53.3 meV. In such a sum each counts as positive where it favours this order. The model fades them out between 12 and 24 Å, and each sum is of the faded ones, though the chief couplings are given whole. In the model, parallel spins lie 46 meV per spin above this order, with the structure held.", "Cooled in UppASD, the model ends in a spiral or canted state, 2.7 meV per spin below this order. That gain is 9.3% of the cooled state's energy. In that state the Mn–Mn pairs at 6.56 Å that are parallel in this order have a mean cosine of −0.97, and the Mn–Mn pairs at 7.23 Å that are opposed in this order have a mean cosine of +0.97.", "In a classical Monte Carlo (UppASD) the cooled state orders at 125 K, against 227 K in mean field. Since that state isn't the collinear order that was calculated, neither of its temperatures is given as a value.", "The response is on a k-mesh of 864 points, with a smearing of 0.1 eV.", "A metal's distant couplings converge slowly. In our test on 142 metals of up to 16 atoms, by the force theorem, a k-mesh 1.5 times as fine, with the couplings faded out by 36 Å, changed the mean-field temperature by a median 1%. It changed those stiffnesses and magnon speeds that we would give as values by a median 3%, and one in ten by over 14%, and it reversed the order's stability against small turns in 9 of the metals.", "Once relaxed, the crystal with parallel spins lies only 6.9 meV per spin above this order, which is far less than in the model. So that state has another structure or other moments, which the model leaves out.", "The remaining notes are on the crystal's structure and ground state.", "The ground state's Fermi level lies about 0.7 eV above a gap of about 0.5 eV, with 1 electron between them for every 12 atoms.", "The crystal comes out as a metal with its U, which suits insulators: a U favours moments, and an order of charges or orbitals that would open a gap can be missed."]}, "run_times": {"this_property": ["r²SCAN single point (12 atoms, 96 k-points, spin-polarised, light settings): 24 s on 4 vCPUs (AMD EPYC).", "r²SCAN single point with exchange couplings (12 atoms, 864 k-points, spin-polarised): 3.2 min on 16 vCPUs (Intel Xeon).", "UppASD, classical Heisenberg Monte Carlo temperature scan with the model's ground state (2 spins and 870 couplings per cell, supercells of some thousands of spins): 9.8 min on 2 vCPUs (AMD EPYC).", "Together these used 72 vCPU-minutes."]}}